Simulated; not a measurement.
{"formula": "C18H19N", "space_group": "C2", "property": "band gap under pressure", "method": {"name": "r²SCAN+rVV10, from cells of slightly less and more volume with the shape and atoms relaxed, at 0 K", "program": "dft", "known_error": "In our tests of r²SCAN on nine mostly stiff crystals without moments, the gap's dE/d ln V was on average 1.0 eV from the measured one and its dE/dP 7 meV per GPa, though a soft crystal's error per GPa can be many times that."}, "notes": ["Its molecules, chains or layers are only weakly bound to one another, so the modulus, and any slope per GPa, is rough.", "The remaining notes are on the crystal's structure and ground state.", "In a crystal of molecules, the gap in r²SCAN+rVV10 was typically 35 to 45% narrower than by G₀W₀ in our tests."], "caution": "Some of these results are doubtful; see the notes after them.", "values": {"gap_slope_with_pressure_meV_per_GPa": -67.5, "gap_slope_with_log_volume_eV": 0.7, "least_direct_gap_slope_with_log_volume_eV": 0.63, "hydrostatic_bulk_modulus_GPa": 10.3}, "structure": {"cell": {"a": 17.41, "b": 6.177, "c": 12.384, "beta": 93.88}, "sites": [["C", "4c", 0.0031, -0.0082, 0.3189], ["C", "4c", 0.0652, 0.922, 0.1482], ["C", "4c", 0.0724, 0.0436, 0.2555], ["C", "4c", 0.0835, 0.4194, 0.3406], ["C", "4c", 0.0948, 0.2857, 0.239], ["C", "4c", 0.1202, 0.3095, 0.4398], ["C", "4c", 0.1216, 0.3979, 0.5427], ["C", "4c", 0.1309, 0.6393, 0.8756], ["C", "4c", 0.1327, 0.5726, 0.7685], ["C", "4c", 0.1543, 0.5, 0.9597], ["C", "4c", 0.1542, 0.1063, 0.4265], ["C", "4c", 0.155, 0.0205, 0.3139], ["C", "4c", 0.1561, 0.283, 0.6308], ["C", "4c", 0.1571, 0.3639, 0.7434], ["C", "4c", 0.18, 0.2118, 0.2423], ["C", "4c", 0.1804, 0.2938, 0.9354], ["C", "4c", 0.1817, 0.2263, 0.8288], ["C", "4c", 0.1864, 0.0032, 0.5184], ["H", "4c", 0.003, 0.8199, 0.3396], ["H", "4c", 0.0013, 0.083, 0.3941], ["H", "4c", 0.0157, 0.9833, 0.0982], ["H", "4c", 0.022, 0.4448, 0.3508], ["H", "4c", 0.05, 0.0262, 0.7302], ["H", "4c", 0.0555, 0.7494, 0.1615], ["H", "4c", 0.0695, 0.3653, 0.1661], ["H", "4c", 0.0955, 0.5551, 0.5541], ["H", "4c", 0.109, 0.5803, 0.3328], ["H", "4c", 0.1116, 0.8018, 0.8931], ["H", "4c", 0.116, 0.9387, 0.1019], ["H", "4c", 0.1166, 0.6873, 0.7049], ["H", "4c", 0.1532, 0.5523, 0.0431], ["H", "4c", 0.1849, 0.8655, 0.3097], ["H", "4c", 0.1979, 0.1566, 0.1646], ["H", "4c", 0.2002, 0.1844, 0.9997], ["H", "4c", 0.2015, 0.0655, 0.8098], ["H", "4c", 0.213, 0.8446, 0.5115], ["H", "4c", 0.2231, 0.3222, 0.2792], ["N", "4c", 0.1878, 0.0875, 0.6175]], "relaxed_in": "r²SCAN+rVV10", "starting_structure": "a measured one from the Crystallography Open Database"}, "ground_state": {"method": "r²SCAN+rVV10", "program": "dft", "energy_above_hull_meV_per_atom": 145, "band_gap_eV": 3.44, "magnetic_order": "none"}, "notes_on_the_results": {"notes": ["With 2% less and more volume (steps of 0.02 in ln V), and the shape and atoms relaxed, the pressure changes by +0.23 and −0.19 GPa, which is a bulk modulus of 10.3 GPa. Each 1% of volume changes a by 0.39%, b by 0.40% and c by 0.20%, and the angles too.", "The r²SCAN+rVV10 gap changes by −14 meV when squeezed and by +13 meV when stretched, so dE/d ln V is 0.70 eV and dE/dP is −67.5 meV per GPa.", "The least direct gap changes by −13 meV when squeezed and by +12 meV when stretched, so its dE/d ln V is 0.63 eV and its dE/dP is −61.3 meV per GPa.", "A slope of under 1 eV in the volume is within the method's error, so even its sign is unsure.", "The remaining notes are on the crystal's structure and ground state.", "Its volume ends 6% smaller than in the measured structure from which it began. The calculation leaves out thermal and zero-point expansion."]}, "run_times": {"this_property": ["r²SCAN+rVV10 relaxation in a fixed cell, 7 runs (76 atoms, 60 k-points): from 39 s (5 steps) to 3.6 min (9 steps) on 16 vCPUs, summing to 15 min.", "r²SCAN+rVV10 single point with band energies, 3 runs (76 atoms, 16 k-points, bands at 30 k-points): 33 to 52 s each on 16 vCPUs (Intel Xeon), summing to 2.0 min.", "Together these used 4.6 vCPU-hours."]}}